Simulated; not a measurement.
{"formula": "Ba2ZrTaS6", "space_group": "P2_1/c", "property": "Seebeck coefficient against doping and temperature", "of": {"carriers": "electrons"}, "method": {"name": "Boltzmann equation at a constant relaxation time, on r²SCAN's bands with spin–orbit coupling", "program": "The DFT code and BoltzTraP2 26.3.1", "known_error": "In our tests on six undoped semimetals at 300 K, it had the wrong sign in four, and missed the measured coefficients by 9 to 177 μV/K. In later tests with the DFT code on ScAs and WSi₂, whose bands overlap by over 1 eV, it had the right signs, and missed their small coefficients by up to 7 μV/K. Our only test on a doped crystal whose bands overlap by over 0.1 eV in r²SCAN was Cu₃SbSe₄, which is really a semiconductor, and there it missed measured coefficients by up to 340 μV/K. Our checks add no k-points between the lines that a note describes, so a value can occasionally be off by several times what they show, above all where many bands cross near an edge, as in a supercell."}, "notes": ["Each mass is that of one parabolic band with as many electrons and the same conductivity or Seebeck coefficient. Those are of the electrons alone, and count the undoped crystal's own among them.", "The values without an axis are for grains of all orientations side by side. In so low a symmetry the axes are the conductivity's principal ones, which are found anew at each doping and temperature.", "While one sign of carrier conducts, the coefficient depends on how the relaxation time changes with energy, and not on its length. The second set of values has scattering in proportion to the density of states, which in doped crystals missed measurements by more, nearly always falling short, and sometimes had the wrong sign. Among undoped semimetals it had the measured sign in CoSi, NbP, NbAs, TaAs and ScAs, but on r²SCAN's bands not in Fe₂VAl.", "Doping only moves the Fermi level in the static crystal's bands, which is crude at 10²¹ per cm³. Phonon drag and polarons are left out, and whether the crystal can be so doped or so heated isn't calculated."], "caution": "Some of these results are doubtful; see the notes after them.", "values": {"net_doping_per_cm3": [1e+18, 1e+19, 1e+20, 1e+21], "seebeck_coefficient_microvolt_per_K": {"300 K": [-10, -9, -9, -8], "600 K": [-19, -19, -19, -15], "900 K": [-28, -28, -27, -21]}, "seebeck_coefficient_with_scattering_by_density_of_states_microvolt_per_K": {"300 K": [-3, -2, -2, -1], "600 K": [-6, -5, -5, -2], "900 K": [-9, -9, -8, -2]}, "seebeck_coefficient_by_axis_microvolt_per_K": {"best conducting": {"300 K": [-9, -9, -9, -7], "600 K": [-19, -19, -18, -15], "900 K": [-28, -27, -27, -20]}, "second": {"300 K": [-10, -10, -10, -7], "600 K": [-19, -19, -19, -15], "900 K": [-28, -28, -27, -20]}, "third": {"300 K": [-9, -9, -9, -8], "600 K": [-19, -19, -19, -16], "900 K": [-29, -29, -28, -22]}}, "conductivity_over_relaxation_time_1e18_per_ohm_m_s": {"300 K": [190, 190, 200, 220], "600 K": [190, 190, 200, 220], "900 K": [190, 190, 190, 210]}, "conductivity_over_relaxation_time_by_axis_1e18_per_ohm_m_s": {"best conducting": {"300 K": [200, 200, 200, 220], "600 K": [200, 200, 200, 220], "900 K": [190, 190, 200, 220]}, "second": {"300 K": [200, 200, 200, 220], "600 K": [190, 190, 200, 220], "900 K": [190, 190, 190, 210]}, "third": {"300 K": [190, 190, 190, 210], "600 K": [190, 190, 190, 210], "900 K": [180, 190, 190, 210]}}, "undoped_seebeck_coefficient_microvolt_per_K": {"300 K": -10, "600 K": -19, "900 K": -28}, "undoped_seebeck_coefficient_with_scattering_by_density_of_states_microvolt_per_K": {"300 K": -3, "600 K": -6, "900 K": -9}, "undoped_seebeck_coefficient_by_axis_microvolt_per_K": {"best conducting": {"300 K": -9, "600 K": -19, "900 K": -28}, "second": {"300 K": -10, "600 K": -19, "900 K": -28}, "third": {"300 K": -9, "600 K": -19, "900 K": -29}}, "undoped_conductivity_over_relaxation_time_1e18_per_ohm_m_s": {"300 K": 190, "600 K": 190, "900 K": 190}, "undoped_conductivity_over_relaxation_time_by_axis_1e18_per_ohm_m_s": {"best conducting": {"300 K": 200, "600 K": 200, "900 K": 190}, "second": {"300 K": 200, "600 K": 190, "900 K": 190}, "third": {"300 K": 190, "600 K": 190, "900 K": 180}}, "undoped_carriers_of_each_sign_per_cm3": {"300 K": 1.8e+21, "600 K": 1.8e+21, "900 K": 1.9e+21}, "fermi_level_above_the_conduction_band_bottom_eV": {"300 K": [0.65, 0.65, 0.66, 0.75], "600 K": [0.64, 0.64, 0.65, 0.75], "900 K": [0.64, 0.64, 0.65, 0.74]}, "conductivity_mass_in_electron_masses": {"300 K": [0.44, 0.44, 0.45, 0.48], "600 K": [0.45, 0.45, 0.45, 0.48], "900 K": [0.46, 0.46, 0.46, 0.49]}, "seebeck_mass_in_electron_masses": {"300 K": [0.82, 0.82, 0.83, 0.85], "600 K": [0.82, 0.82, 0.82, 0.83], "900 K": [0.81, 0.8, 0.8, 0.77]}, "highest_power_factor_over_relaxation_time_1e10_W_per_m_K2_s": {"300 K": null, "600 K": 7.0, "900 K": 15}, "doping_at_that_power_factor_per_cm3": {"300 K": null, "600 K": 1e+17, "900 K": 1e+17}, "seebeck_coefficient_at_that_power_factor_microvolt_per_K": {"300 K": null, "600 K": -19, "900 K": -28}, "overlap_of_these_bands_eV": 1.27}, "structure": {"cell": {"a": 6.974, "b": 6.978, "c": 12.076, "beta": 125.22}, "sites": [["Ba", "4e", 0.2558, 0.0298, 0.7501], ["Zr", "2a", 0, 0, 0], ["Ta", "2d", 0.5, 0, 0.5], ["S", "4e", 0.2081, 0.0009, 0.2549], ["S", "4e", 0.252, 0.7176, 0.0245], ["S", "4e", 0.3069, 0.2269, 0.0241]], "relaxed_in": "r²SCAN", "starting_structure": "a calculated one from the Open Quantum Materials Database"}, "ground_state": {"method": "r²SCAN", "program": "dft", "energy_above_hull_meV_per_atom": 38, "magnetic_order": "none"}, "notes_on_the_results": {"notes": ["The undoped crystal's own electrons and holes change the coefficient by 10 μV/K or more up to 10²¹ per cm³ at 300 K, up to 10²¹ at 600 K and up to 10²¹ at 900 K, and the second set's often at heavier doping and lower temperature too. Those values hang on the overlap, and on giving electrons and holes the same relaxation time. r²SCAN can close a real gap. HSE06 gives these bands no gap.", "The bands have an overlap of 1.27 eV, against an overlap of 1.29 eV without spin–orbit coupling. A narrow gap or an overlap can change much with the method, and these results with it.", "Within 0.3 eV of their bottom, the conduction bands have minima at Γ (one valley), at the zone-boundary point k = (0.5, 0.5, −0.5) (one valley, 0.06 eV higher), at the zone-boundary point k = (0, 0, 0.5) (one valley, 0.07 eV higher), at Γ (one valley, 0.09 eV higher) and further off at other points. Here k is in the reciprocal axes of the conventional cell. Valleys with a barrier of under 15 meV between them count as one. Where two bands cross, the interpolation can make the crossing look like a valley.", "The sums count the calculated bands' states within 1.2 eV of the band edges, with BoltzTraP2's limit on the Fermi function's argument (fd._FD_XMAX) set to 60. For the second set, our script finds the mean squared velocity at each energy in bins of 0.005 meV, on up to eight randomly shifted k-meshes.", "BoltzTraP2 interpolated the bands from 3,258 k-points that symmetry leaves distinct, and misses further points in and around the overlap by about 3 meV. The crystal's lattice planes lie up to 9.9 Å apart, so each k-point near a band edge was put on a line of 12 across the zone, at right angles to those planes. As a check, the sums were repeated with lines of half as many, and with a Fourier series that is smoother from one line to the next, and on a coarser mesh of the interpolated bands, each time with other random shifts. That changes the given tables of Seebeck coefficients and conductivities by 2% or less, with a coefficient's size taken as at least 86 μV/K and at most 500. Any that it changes by over 5%, or doesn't give, is null, as is an axis's coefficient wherever its conductivity is. So is any mass or power factor that rests on one, or itself changes by over 10%, or whose best doping isn't settled.", "If the real crystal has a gap, even HSE06 may leave it too narrow or closed, since the structure was relaxed without one, which can move the bonds that set it.", "The undoped values hang on the overlap, and the coefficient above all on the assumption that electrons and holes have the same relaxation time.", "The highest power factor is sought among the dopings of 10¹⁷ to 10²¹ per cm³ that give the coefficient the carriers' own sign, and leave the Fermi level within 0.5 eV of the overlap. At 600 and 900 K it is still rising at one of those limits. At 600 and 900 K its coefficient is under 100 μV/K in size, so the carriers' own conduction of heat would leave a poor thermoelectric."]}, "run_times": {"this_property": ["r²SCAN+SOC single point with band energies, 6 runs (20 atoms, 120 k-points): from 60 s (bands at 30 k-points) to 3.3 min (bands at 204 k-points) on 16 vCPUs, summing to 14 min.", "r²SCAN+SOC single point with band energies, 12 runs (20 atoms, 120 k-points, bands at 211 k-points): 3.0 to 31 min each on 16 vCPUs (Intel Xeon), summing to 78 min.", "BoltzTraP2, band interpolation and Boltzmann transport, 2 runs (20 atoms, 19 bands, 3,258 irreducible k-points): 2.5 to 2.8 min each on 16 vCPUs.", "BoltzTraP2, band interpolation and Boltzmann transport, 2 runs (20 atoms, 19 bands): 1.9 min (2,421 irreducible k-points) and 2.5 min (3,258 irreducible k-points) on 4 vCPUs.", "BoltzTraP2, band interpolation and search for valleys (20 atoms, 19 bands, 732 irreducible k-points): 27 s on 4 vCPUs (Intel Xeon).", "Together these used 26 vCPU-hours."]}}